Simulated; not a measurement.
{"formula": "Ca(HF2)2", "space_group": "Fddd", "property": "Seebeck coefficient against doping and temperature", "of": {"carriers": "holes"}, "method": {"name": "Boltzmann equation at a constant relaxation time, on r²SCAN's bands with spin–orbit coupling", "program": "The DFT code and BoltzTraP2 26.3.1", "known_error": "In our only tests with gaps over 1 eV in r²SCAN, on three oxides and TiCoSb, whose gaps reach 2.2 eV, it fell short of all 14 measured coefficients, typically by a third."}, "notes": ["BoltzTraP2 interpolated the bands from 118 k-points that symmetry leaves distinct, and misses further points near the edges by about 1 meV.", "Each mass is that of one parabolic band with as many holes and the same conductivity or Seebeck coefficient.", "The values without an axis are for grains of all orientations side by side.", "While one sign of carrier conducts, the coefficient depends on how the relaxation time changes with energy, and not on its length. The second set of values has scattering in proportion to the density of states, which in doped crystals missed measurements by more, nearly always falling short, and sometimes had the wrong sign.", "Doping only moves the Fermi level in the static crystal's bands, which is crude at 10²¹ per cm³. Phonon drag and polarons are left out, and whether the crystal can be so doped or so heated isn't calculated.", "The remaining notes are on the crystal's structure and ground state.", "The gap of a halide in r²SCAN is typically 25 to 35% too narrow, by our tests."], "caution": "Some of these results are doubtful; see the notes after them.", "values": {"net_doping_per_cm3": [1e+18, 1e+19, 1e+20, 1e+21], "seebeck_coefficient_microvolt_per_K": {"300 K": [733, 535, 340, 171], "600 K": [847, 649, 451, 260], "900 K": [899, 701, 502, 306]}, "seebeck_coefficient_with_scattering_by_density_of_states_microvolt_per_K": {"300 K": [648, 450, 255, 86], "600 K": [761, 563, 366, 178], "900 K": [827, 629, 431, 237]}, "seebeck_coefficient_by_axis_microvolt_per_K": {"a": {"300 K": [716, 518, 322, 150], "600 K": [826, 628, 431, 241], "900 K": [896, 698, 500, 306]}, "b": {"300 K": [757, 559, 365, 195], "600 K": [862, 663, 465, 271], "900 K": [898, 700, 501, 304]}, "c": {"300 K": [695, 497, 301, 119], "600 K": [817, 619, 422, 237], "900 K": [908, 710, 513, 322]}}, "conductivity_over_relaxation_time_1e18_per_ohm_m_s": {"300 K": [0.0043, 0.043, 0.43, 3.9], "600 K": [0.0032, 0.032, 0.32, 3.0], "900 K": [0.0025, 0.025, 0.25, 2.4]}, "conductivity_over_relaxation_time_by_axis_1e18_per_ohm_m_s": {"a": {"300 K": [0.004, 0.04, 0.4, 3.3], "600 K": [0.0025, 0.025, 0.25, 2.3], "900 K": [0.0018, 0.018, 0.18, 1.7]}, "b": {"300 K": [0.0067, 0.067, 0.67, 6.5], "600 K": [0.0058, 0.058, 0.58, 5.7], "900 K": [0.0047, 0.047, 0.47, 4.6]}, "c": {"300 K": [0.0023, 0.023, 0.22, 1.7], "600 K": [0.0012, 0.012, 0.12, 1.1], "900 K": [0.00089, 0.0089, 0.089, 0.85]}}, "fermi_level_below_the_valence_band_top_eV": {"300 K": [-0.15, -0.09, -0.03, 0.04], "600 K": [-0.38, -0.26, -0.14, -0.01], "900 K": [-0.63, -0.45, -0.27, -0.09]}, "conductivity_mass_in_electron_masses": {"300 K": [6.5, 6.5, 6.6, 7.3], "600 K": [8.9, 8.9, 8.9, 9.4], "900 K": [11, 11, 12, 12]}, "seebeck_mass_in_electron_masses": {"300 K": [6.4, 6.4, 6.5, 7.4], "600 K": [7.7, 7.7, 7.7, 7.9], "900 K": [7.7, 7.7, 7.7, 7.7]}, "highest_power_factor_over_relaxation_time_1e10_W_per_m_K2_s": {"300 K": 11, "600 K": 20, "900 K": 22}, "doping_at_that_power_factor_per_cm3": {"300 K": 1e+21, "600 K": 1e+21, "900 K": 1e+21}, "seebeck_coefficient_at_that_power_factor_microvolt_per_K": {"300 K": 171, "600 K": 260, "900 K": 306}, "gap_of_these_bands_eV": 8.67}, "structure": {"origin_choice": 2, "cell": {"a": 5.543, "b": 10.102, "c": 10.517}, "sites": [["Ca", "8a", 0.125, 0.125, 0.125], ["H", "16g", 0.125, 0.125, 0.5053], ["F", "32h", 0.0359, 0.3054, 0.9932]], "relaxed_in": "r²SCAN", "starting_structure": "a calculated one from the Materials Project"}, "ground_state": {"method": "r²SCAN", "program": "dft", "energy_above_hull_meV_per_atom": 0, "magnetic_order": "none"}, "notes_on_the_results": {"notes": ["The holes are so heavy that they may hop rather than move in bands, which the calculation assumes.", "The bands have a gap of 8.67 eV, against a gap of 8.67 eV without spin–orbit coupling.", "Within 0.3 eV of their top, the valence bands have maxima at Γ (one valley), at the zone-boundary point k = (0, 0, 1) (one valley, 0.13 eV lower), at Γ (one valley, 0.14 eV lower), at a point near k = (0.14, 0, 0.48) (2 valleys, 0.20 eV lower) and further off at other points. Here k is in the reciprocal axes of the conventional cell. Valleys with a barrier of under 15 meV between them count as one.", "The highest power factor is sought among the dopings of 10¹⁷ to 10²¹ per cm³ that give the coefficient the carriers' own sign, and leave the Fermi level within 0.5 eV of the gap. At 300, 600 and 900 K it is still rising at one of those limits."]}, "run_times": {"this_property": ["r²SCAN+SOC single point with band energies, 3 runs (14 atoms, 4×4×4 k-mesh): from 7 s (bands at 27 k-points) to 14 s (bands at 57 k-points) on 16 vCPUs (AMD EPYC), summing to 32 s.", "BoltzTraP2, band interpolation and Boltzmann transport (14 atoms, 15 bands, 118 irreducible k-points): 9 s on 4 vCPUs (Intel Xeon).", "BoltzTraP2, band interpolation and search for valleys (14 atoms, 15 bands, 118 irreducible k-points): 3 s on 4 vCPUs (Intel Xeon).", "Together these used 9.3 vCPU-minutes."]}}